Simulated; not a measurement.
{"formula": "Pb3O2Br2", "space_group": "Pnma", "property": "refractive index and optical absorption", "method": {"name": "r²SCAN+rVV10 by independent particles, moved to HSE06's gap, without excitons, local fields, phonons or spin–orbit coupling", "program": "dft", "known_error": "In our tests on 54 crystals with direct gaps over 1.2 eV, it missed the refractive index measured below the gap by 3% on average, while Abbe numbers were about a quarter too high, and absorption near the edge was often only half the measured."}, "notes": ["If p, d or f levels of Pb form a band edge, spin–orbit coupling mixes them, which can brighten a weak or forbidden transition, though not one that parity forbids, and can shrink the spread between polarisations.", "The onsets share the error of HSE06's gap. In our tests on ten halides of Tl or Pb, HSE06 without spin–orbit coupling missed the measured gap by 0.3 eV on average, either way.", "In our tests on five halides of Tl or Pb, HSE06's gap with the coupling was 0.4 to 1.0 eV narrower than the measured one.", "Coordinates of k are in the reciprocal axes of the conventional cell.", "The remaining notes are on the crystal's structure and ground state.", "The gap in r²SCAN+rVV10 is typically 20 to 30% too narrow, by our tests.", "With spin–orbit coupling a gap in r²SCAN+rVV10 is usually too narrow, so it needn't be nearer the real one than the gap without."], "caution": "Some of these results are doubtful; see the notes after them.", "structure": {"cell": {"a": 12.229, "b": 5.876, "c": 9.787}, "sites": [["Pb", "4c", 0.0583, 0.25, 0.2118], ["Pb", "4c", 0.0776, 0.25, 0.5802], ["Pb", "4c", 0.286, 0.25, 0.8698], ["O", "8d", 0.079, 0.0042, 0.3905], ["Br", "4c", 0.3113, 0.25, 0.1966], ["Br", "4c", 0.369, 0.25, 0.5758]], "relaxed_in": "r²SCAN+rVV10", "starting_structure": "a measured one from the Crystallography Open Database"}, "values": {"refractive_index_at_long_wavelengths": 2.28, "electronic_permittivity": 5.19, "refractive_index_at_589_nm": 2.39, "refractive_index_at_589_nm_by_polarisation": {"along a": 2.42, "along b": 2.36, "along c": 2.39}, "birefringence_at_long_wavelengths": 0.034, "birefringence_at_589_nm": 0.053, "abbe_number": 15, "onset_of_direct_absorption_at_1_per_μm_eV": 3.4, "onset_above_band_gap_eV": 0.23, "onset_of_direct_absorption_at_10_per_μm_eV": 4.1, "direct_absorption_at_589_nm_per_μm": 0, "efficiency_of_an_ideal_solar_cell_0.5_μm_thick_by_direct_absorption_percent": 1.8}, "ground_state": {"method": "r²SCAN+rVV10", "program": "dft", "energy_above_hull_meV_per_atom": 0, "magnetic_order": "none"}, "notes_on_the_results": {"notes": ["Every transition is moved up by 0.55 eV, which makes the least direct gap 3.24 eV, as in HSE06. The band gap in HSE06 is 3.17 eV, and without phonons nothing is absorbed between the two.", "The transition across r²SCAN+rVV10's least direct gap, at a point near k = (0, 0, 0.33), is weak: its Kane energy 2|p|²/m is 0.23 eV, as a mean over polarisations (0.68 along a, 0.00 along b and 0.00 along c). The first transition at that point whose mean Kane energy is 1 eV or more lies 0.37 eV higher.", "Some polarisation reaches 1 per μm at 3.26 eV, and at 3.86 eV all of them do, a spread of 0.60 eV. By axis, it is first reached at 3.26 eV along a, 3.86 eV along b and 3.59 eV along c.", "Up to 10 eV, the mean ε₂, smoothed by 0.1 eV, has a peak of 9.5 at 5.6 eV.", "Sunlight (AM1.5G) offers 1.1 mA/cm² above the band gap of 3.17 eV, of which a film 500 nm thick on a mirror, with no reflection at its front, absorbs 0.7 by direct transitions. With only the radiative loss of a perfect absorber with that gap, a film's efficiency would be 1.8%.", "Spin–orbit coupling, which is left out, narrows the least direct gap by 0.21 eV, and may move the onsets by as much.", "The remaining notes are on the crystal's structure and ground state.", "The ground state's band edges weren't searched for again with spin–orbit coupling, so its gap with that may be too wide."]}, "run_times": {"this_property": ["HSE06 single point with band energies (28 atoms, 16 k-points, bands at 6 k-points): 50 s on 32 vCPUs (AMD EPYC).", "r²SCAN+rVV10 single point with independent-particle optics (28 atoms, 45 k-points, 264 bands, k·p interpolation between the k-points): 57 s on 16 vCPUs (AMD EPYC).", "r²SCAN+rVV10 single point with independent-particle optics (28 atoms, 45 k-points, 1 k-point for the optics, 56 empty bands): 27 s on 16 vCPUs (AMD EPYC).", "Together these used 49 vCPU-minutes."]}}